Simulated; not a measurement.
{"formula": "Zr3Ni8Au", "space_group": "P3m1", "property": "plasma frequency and Fermi velocity", "method": {"name": "r²SCAN", "program": "The DFT code and BoltzTraP2 26.3.1", "known_error": "In our tests on 28 metals, its plasma frequencies missed the measured ones by 13% in the median and were mostly too high, most of all in the magnets Fe and FeSn, at 1.7 and 2.6 times the measured."}, "notes": ["BoltzTraP2 interpolated the bands from 173 irreducible k-points. The sums over the Fermi surface are at 300 K, without spin–orbit coupling. The plasma frequency is Drude's, unscreened. All electrons are taken to have one mean free path λ, which isn't calculated. Correlations that make electrons heavier are left out.", "These are the figures of the magnetic order that is given, and can change much with that order."], "caution": "The crystal's structure or ground state is in some doubt; see the notes after the results.", "values": {"plasma_frequency_eV": 2.12, "rms_fermi_velocity_1e5_m_per_s": 1.76, "resistivity_times_mean_free_path_1e-16_ohm_m2": 21.2, "lowest_plasma_frequency_eV": 2.02, "highest_plasma_frequency_eV": 2.32, "resistivity_times_mean_free_path_along_best_axis_1e-16_ohm_m2": 16.2, "resistivity_times_mean_free_path_along_worst_axis_1e-16_ohm_m2": 25.0, "spin_polarisation_of_current_percent": 17}, "structure": {"cell": {"a": 4.836, "c": 7.953}, "sites": [["Zr", "1a", 0, 0, 0], ["Zr", "1a", 0, 0, 0.3871], ["Zr", "1b", "1/3", "2/3", 0.5545], ["Ni", "1c", "2/3", "1/3", 0.4519], ["Ni", "1c", "2/3", "1/3", 0.9588], ["Ni", "3d", 0.4983, 0.5017, 0.211], ["Ni", "3d", 0.8333, 0.1667, 0.7047], ["Au", "1b", "1/3", "2/3", 0.9109]], "relaxed_in": "r²SCAN", "starting_structure": "a calculated one from the Alexandria database"}, "ground_state": {"method": "r²SCAN", "program": "dft", "energy_above_hull_meV_per_atom": 31, "magnetic_order": "ferromagnetic", "kind_of_order_is_decided_in_this_method": false}, "notes_on_the_results": {"notes": ["The plasma frequency is 2.02 eV in the ab plane and 2.32 along c, with a root mean square of 2.12.", "The resistivity times λ is 25.0 × 10⁻¹⁶ Ω m² in the ab plane and 16.2 along c, with a harmonic mean of 21.2.", "The mean plasma frequency is 1.62 eV for the majority spin and 1.37 eV for the minority spin, which add in squares. In these sums the two spins have 0.38 and 0.37 states per eV and atom, with root-mean-square velocities of 1.88 and 1.61 × 10⁵ m/s. With one relaxation time, the current's spin polarisation is 17%, in favour of the majority spin.", "The remaining notes are on the crystal's structure and ground state.", "The magnetic order is undecided, since the lowest states are too close to rank with confidence. DFT often gives a metal weak moments that the real one lacks, so this one's may not be real."]}, "run_times": {"this_property": ["r²SCAN single point with band energies, 3 runs (12 atoms, 700 k-points, spin-polarised): from 35 s (bands at 69 k-points) to 92 s (bands at 320 k-points) on 16 vCPUs, summing to 3.0 min.", "BoltzTraP2, band interpolation and Boltzmann transport, 2 runs (12 atoms, 18 bands): 6 s (69 irreducible k-points) and 7 s (173 irreducible k-points) on 4 vCPUs (AMD EPYC).", "Together these used 48 vCPU-minutes."]}}